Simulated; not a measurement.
{"formula": "C2H8Br2N2Zn", "space_group": "Ima2", "property": "band gap", "method": {"name": "HSE06, without phonons or spin–orbit coupling, but for the values that name the coupling", "program": "dft", "known_error": "In our tests on ten ionic halides to which it gave 4 to 6 eV, HSE06 was 1.1 to 2.6 eV narrower than the measured band gap."}, "notes": ["HSE06's band edges were sought on its k-mesh, at points where the ground state's bands lie at or near their edges, and where its own levels pointed to a narrower gap. So a place that symmetry doesn't fix is usually taken from those bands, and is only rough.", "Coordinates of k are in the reciprocal axes of the conventional cell."], "values": {"band_gap_eV": 5.55, "gap_type": "indirect, but nearly direct", "valence_top_at": "Γ", "conduction_bottom_at": "near k = (0, 0.26, 0)", "least_direct_gap_eV": 5.57, "least_direct_gap_at": "near k = (0, 0.21, 0)", "band_gap_with_spin_orbit_eV": 5.5}, "structure": {"cell": {"a": 19.025, "b": 7.13, "c": 9.848}, "sites": [["N", "8c", 0.0787, 0.1131, 0], ["N", "8c", 0.1678, 0.5864, 0.0394], ["H", "8c", 0.0438, 0.1081, 0.4896], ["H", "8c", 0.0663, 0.0953, 0.1001], ["H", "8c", 0.1077, 0.169, 0.3681], ["H", "8c", 0.1244, 0.0406, 0.9834], ["H", "8c", 0.1244, 0.6662, 0.0583], ["H", "8c", 0.1347, 0.1232, 0.6731], ["H", "8c", 0.1803, 0.6023, 0.939], ["H", "8c", 0.1974, 0.1965, 0.5535], ["Zn", "4a", 0, 0, 0.8855], ["Zn", "4b", 0.25, 0.68, 0.1544], ["C", "8c", 0.0926, 0.1854, 0.4745], ["C", "8c", 0.1502, 0.1117, 0.5665], ["Br", "4b", 0.25, -0.0048, 0.8642], ["Br", "4b", 0.25, 0.5027, 0.7292], ["Br", "8c", 0.046, 0.753, 0.2526]], "relaxed_in": "r²SCAN+rVV10", "starting_structure": "a measured one from the Crystallography Open Database"}, "ground_state": {"method": "r²SCAN+rVV10", "program": "dft", "energy_above_hull_meV_per_atom": 73, "band_gap_eV": 4.73, "magnetic_order": "none"}, "notes_on_the_results": {"notes": ["At their nearest, the two edges' k-points lie 0.23 Å⁻¹ apart.", "The gap with spin–orbit coupling is HSE06's, less the 0.05 eV that the coupling takes from the gap in r²SCAN on this structure."]}, "run_times": {"this_property": ["HSE06 single point with band energies (60 atoms, 9 k-points, bands at 7 k-points): 89 s on 16 vCPUs (AMD EPYC).", "r²SCAN single point (60 atoms, 16 k-points): 26 s on 4 vCPUs (AMD EPYC).", "r²SCAN single point (60 atoms, 72 k-points): 20 s on 16 vCPUs (AMD EPYC).", "r²SCAN single point with band energies, 3 runs (60 atoms, 16 k-points): from 18 s (bands at 10 k-points) to 28 s (bands at 33 k-points) on 16 vCPUs (AMD EPYC), summing to 70 s.", "r²SCAN+SOC single point with band energies (60 atoms, 16 k-points, with a search for the band edges over many further k-points): 2.2 min on 16 vCPUs (AMD EPYC).", "Together these used 84 vCPU-minutes.", "Of these, the runs added for a study of the band edges with spin–orbit coupling (methods run: r²SCAN, r²SCAN+SOC) used 60 vCPU-minutes.", "A calculation may also rest on runs that weren't added for it."]}}